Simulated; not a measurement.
{"material": "amorphous Al₅₁Sr₄₉ oxide", "family": "amorphous high-κ oxides", "design": {"base": "Al", "second": "Sr", "second_percent": 49, "third": null, "third_percent": 0, "fourth": null, "fourth_percent": 0, "nitrogen": 0}, "nominal_atomic_percent": {"Al": 22.62, "O": 55.65, "Sr": 21.73}, "method": "One cell of this glass, which learned potentials quenched from the melt and DFT then relaxed. One cell's values scatter about the glass's. Springs kept the hot anions from pairing. So fast a quench leaves more disorder than a real glass has, and the composition may really crystallise or unmix. VASP then calculated the cells in r²SCAN+rVV10 at one k-point, without spin. A cell counts as relaxed if no force is over 0.15 eV/Å. A learned potential proposes how the ions follow a strain or a field, and directions in which it slides are pinned. That can leave one cell's modulus a fifth too high. The moduli are Voigt's averages, an upper bound. Neighbours are counted within 1.32 times the cation's usual distance to its three nearest anions, and their means are over the cations. The mean bond length averages each kind of bond's median. The formation energy is from the elements' crystals and molecules, whose runs had their own cutoff and k-meshes, with no correction. The electrons' responses are plain r²SCAN's. The spectrum is of independent electrons on a finer mesh, with the empty bands raised by HSE06's shift. Tauc's line is fitted where α is 30,000 to 200,000 per cm, and no gap is given where it ends well below the cells' lowest transitions. The index is at 633 nm, from ε∞ in a finite field, with that spectrum's dispersion.", "check_against_measurements": {"summary": "Against measurements on dense films and bulk glasses of oxides and oxynitrides, this method's mean error, and its root-mean-square error in a change, were: density 1% low and 5% (45 cases); Young's modulus 18% low and 21% (29 cases); index 1% high and 3% (34 cases); dielectric constant κ 3% low and 37% (76 cases); Tauc gap 13% low and 23% (31 cases, and 1 with no value). Over amorphous materials of all sorts, they were 1% high and 2% for 50 bond lengths, and 1% high and 13% for 53 coordination numbers. No formation energy or thermal conductivity was compared.", "properties": {"density": {"bar": "met", "least_change_taken_as_resolved": "12%"}, "Young's modulus": {"bar": "missed, with an error in a change of 21% (23% among films), against a bar of 11% and 64% for predicting no change", "least_change_taken_as_resolved": "26%"}, "refractive index": {"bar": "missed, with an error in a change of 4.1% among films, against a bar of 3.5% and 19% for predicting no change", "least_change_taken_as_resolved": "7%"}, "dielectric constant κ": {"bar": "missed, with an error in a change of 37% (45% among films), against a bar of 15% and 90% for predicting no change", "least_change_taken_as_resolved": "57%"}, "Tauc gap": {"bar": "missed, with an error in a change of 23%, against a bar of 9% and 39% for predicting no change", "least_change_taken_as_resolved": "26%"}, "mean bond length": {"bar": "missed, with an error in a change of 2.7% among films, against a bar of 2% and 22% for predicting no change", "least_change_taken_as_resolved": "4%"}, "mean coordination number": {"bar": "missed, with an error in a change of 13% (15% among films), against a bar of 10% and 69% for predicting no change", "least_change_taken_as_resolved": "17%"}}}, "atoms_in_the_cell": {"Al": 22, "O": 54, "Sr": 21}, "density_g_per_cm3": 3.76, "youngs_modulus_gpa": 84.497, "mean_coordination": 5.256, "mean_bond_length_angstrom": 2.266, "formation_energy_ev_per_atom": -3.259, "static_dielectric_constant": 10.053, "refractive_index": 1.699, "tauc_gap_ev": 4.879, "bulk_modulus_gpa": 68.973, "shear_modulus_gpa": 32.604, "electronic_dielectric_constant": 2.827, "hse06_gap_between_levels_at_gamma_ev": 4.732, "failures": [], "structure_from_the_learned_potential": {"cubic_cell_side_angstrom": 11.346, "positions_angstrom": {"Al": [[1.767, 10.171, 10.698], [8.376, 6.372, 9.446], [0.134, 2.681, 10.69], [8.86, 4.87, 6.727], [9.909, 11.236, 11.016], [8.427, 10.43, 2.414], [2.474, 10.18, 2.605], [10.735, 2.92, 5.305], [4.023, 4.908, 3.047], [0.639, 0.024, 4.635], [2.83, 1.716, 9.482], [9.405, 10.258, 5.339], [10.636, 5.479, 0.197], [9.708, 7.796, 7.056], [5.406, 2.592, 10.934], [5.51, 10.611, 3.121], [9.632, 5.35, 3.124], [6.928, 4.789, 4.178], [2.701, 7.427, 8.557], [5.474, 2.28, 2.994], [5.262, 7.685, 10.045], [5.47, 1.407, 8.104]], "O": [[1.438, 6.263, 8.759], [3.059, 7.931, 6.924], [0.05, 10.456, 10.352], [1.045, 3.458, 5.579], [1.714, 0.28, 3.251], [2.825, 0.206, 10.421], [4.038, 6.586, 9.408], [10.108, 6.129, 6.632], [6.393, 2.745, 7.51], [3.907, 3.154, 3.37], [0.884, 2.785, 0.932], [10.985, 9.903, 4.579], [6.738, 6.695, 9.937], [5.847, 0.028, 7.127], [5.397, 0.829, 3.959], [1.642, 0.037, 6.095], [8.861, 7.793, 8.584], [8.733, 8.696, 5.919], [9.343, 6.531, 10.91], [2.743, 5.924, 3.648], [9.989, 3.886, 4.047], [9.684, 3.279, 6.715], [8.764, 8.705, 2.236], [10.062, 1.638, 10.702], [8.571, 10.49, 10.209], [2.257, 8.727, 3.522], [10.838, 6.53, 3.564], [8.344, 10.881, 4.088], [11.014, 4.325, 10.252], [5.373, 2.042, 1.252], [0.722, 6.482, 0.551], [6.78, 10.579, 1.825], [3.682, 1.542, 7.959], [3.996, 5.156, 1.304], [10.054, 4.616, 1.576], [2.26, 8.903, 9.544], [5.433, 9.214, 9.246], [6.474, 3.887, 10.539], [5.437, 5.648, 3.802], [3.697, 2.864, 10.5], [6.842, 3.133, 3.658], [1.778, 9.658, 1.026], [10.809, 1.347, 4.549], [11.153, 8.715, 7.384], [7.409, 5.181, 5.808], [5.893, 1.267, 9.835], [5.276, 7.962, 0.434], [8.342, 4.956, 8.442], [5.544, 9.208, 4.131], [4.054, 10.668, 2.08], [9.195, 11.288, 6.748], [9.699, 11.165, 1.433], [7.938, 5.708, 3.046], [1.192, 2.317, 9.293]], "Sr": [[11.13, 8.527, 2.282], [0.868, 7.754, 5.398], [0.396, 4.403, 7.805], [3.045, 7.461, 1.446], [2.879, 1.647, 1.458], [4.076, 7.569, 4.806], [8.225, 2.627, 9.282], [5.23, 10.7, 11.259], [5.828, 4.916, 8.293], [7.499, 7.886, 4.082], [0.987, 4.553, 3.097], [7.529, 9.923, 8.071], [7.775, 8.619, 0.111], [7.37, 1.359, 5.562], [11.297, 11.152, 7.846], [3.732, 10.215, 7.564], [6.396, 5.549, 0.916], [2.415, 4.953, 10.701], [11.232, 7.932, 9.696], [3.009, 1.941, 5.495], [10.048, 2.137, 2.204]]}}, "structure_relaxed_by_dft": {"cubic_cell_side_angstrom": 11.335, "positions_angstrom": {"Al": [[1.76, 10.165, 10.693], [8.366, 6.358, 9.447], [0.129, 2.686, 10.68], [8.857, 4.869, 6.728], [9.895, 11.233, 11.004], [8.424, 10.419, 2.409], [2.476, 10.173, 2.611], [10.721, 2.91, 5.307], [4.021, 4.903, 3.036], [0.631, 0.017, 4.633], [2.825, 1.722, 9.469], [9.39, 10.255, 5.341], [10.628, 5.474, 0.204], [9.688, 7.797, 7.064], [5.409, 2.589, 10.914], [5.511, 10.595, 3.108], [9.621, 5.334, 3.124], [6.924, 4.781, 4.174], [2.697, 7.424, 8.554], [5.465, 2.271, 2.985], [5.255, 7.676, 10.037], [5.456, 1.416, 8.077]], "O": [[1.43, 6.263, 8.75], [3.055, 7.93, 6.922], [0.042, 10.441, 10.352], [1.049, 3.445, 5.568], [1.728, 0.286, 3.267], [2.819, 0.21, 10.405], [4.035, 6.578, 9.396], [10.101, 6.133, 6.64], [6.385, 2.753, 7.484], [3.902, 3.149, 3.35], [0.884, 2.785, 0.932], [10.964, 9.888, 4.575], [6.729, 6.685, 9.938], [5.834, 0.037, 7.1], [5.384, 0.821, 3.95], [1.626, 0.028, 6.1], [8.844, 7.789, 8.593], [8.711, 8.699, 5.929], [9.338, 6.525, 10.908], [2.74, 5.92, 3.631], [9.966, 3.874, 4.055], [9.684, 3.278, 6.722], [8.765, 8.696, 2.226], [10.051, 1.642, 10.687], [8.548, 10.504, 10.195], [2.252, 8.721, 3.529], [10.819, 6.52, 3.571], [8.336, 10.874, 4.081], [11.013, 4.332, 10.243], [5.377, 2.026, 1.24], [0.724, 6.484, 0.557], [6.778, 10.569, 1.817], [3.67, 1.55, 7.942], [4.004, 5.158, 1.294], [10.053, 4.604, 1.579], [2.258, 8.895, 9.547], [5.427, 9.201, 9.226], [6.493, 3.875, 10.527], [5.43, 5.632, 3.802], [3.7, 2.868, 10.482], [6.833, 3.125, 3.65], [1.78, 9.659, 1.032], [10.794, 1.342, 4.539], [11.131, 8.723, 7.385], [7.415, 5.19, 5.798], [5.876, 1.265, 9.806], [5.269, 7.969, 0.434], [8.328, 4.948, 8.436], [5.549, 9.183, 4.106], [4.055, 10.652, 2.074], [9.187, 11.294, 6.746], [9.694, 11.156, 1.43], [7.93, 5.695, 3.035], [1.184, 2.31, 9.286]], "Sr": [[11.128, 8.498, 2.271], [0.858, 7.74, 5.404], [0.406, 4.393, 7.801], [3.044, 7.457, 1.448], [2.874, 1.634, 1.447], [4.069, 7.562, 4.807], [8.224, 2.604, 9.241], [5.232, 10.686, 11.24], [5.826, 4.913, 8.297], [7.509, 7.87, 4.076], [0.989, 4.532, 3.109], [7.518, 9.927, 8.063], [7.778, 8.613, 0.099], [7.356, 1.36, 5.544], [11.284, 11.145, 7.854], [3.722, 10.21, 7.56], [6.395, 5.546, 0.917], [2.415, 4.952, 10.701], [11.217, 7.923, 9.696], [3.009, 1.903, 5.466], [10.025, 2.128, 2.211]]}}, "run_times": ["melt and quench on the learned potential PET-MAD-S 1.6 (with VASP's single points, to correct its pressure), 6 runs (97 to 99 atoms): 6,889 to 11,015 s each on 4 vCPUs (AMD EPYC).", "r²SCAN+rVV10 relaxation in VASP, 6 runs (97 to 99 atoms): 334 to 1,056 s each on 16 vCPUs (AMD EPYC, Intel Xeon).", "r²SCAN response to a field in VASP, 4 runs (97 to 99 atoms): 760 to 1,653 s each on 16 vCPUs (AMD EPYC, Intel Xeon).", "r²SCAN+rVV10 force constants in VASP, 4 runs (97 to 99 atoms): 484 to 660 s each on 16 vCPUs (AMD EPYC).", "r²SCAN+rVV10 elastic constants in VASP, 6 runs (97 to 99 atoms): 987 to 1,463 s each on 16 vCPUs (AMD EPYC, Intel Xeon).", "HSE06 levels in VASP, 4 runs (97 to 99 atoms): 202 to 339 s each on 16 vCPUs (AMD EPYC, Intel Xeon).", "r²SCAN optical spectrum in VASP, 4 runs (97 to 99 atoms): 599 to 920 s each on 16 vCPUs (AMD EPYC)."]}